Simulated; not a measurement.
{"formula": "Ti2FeNiSb2", "space_group": "I-42d", "property": "band gap", "method": {"name": "HSE06, without phonons or spin–orbit coupling, but for the values that name the coupling", "program": "dft", "known_error": "In our tests on eight compounds of Cr, Fe, Co or Ni without moments, HSE06's gap was always wider than the measured one, by 0.5 to 2.3 eV, about as much as it lay above plain r²SCAN's."}, "notes": ["HSE06's band edges were sought on its k-mesh, at points where the ground state's bands lie at or near their edges, and where its own levels pointed to a narrower gap. So a place that symmetry doesn't fix is usually taken from those bands, and is only rough.", "The change that spin–orbit coupling makes to the gap is from HSE06 made self-consistent with it.", "Coordinates of k are in the reciprocal axes of the conventional cell."], "values": {"band_gap_eV": 1.05, "gap_type": "indirect", "valence_top_at": "zone-boundary point k = (0.5, 0.5, 0)", "conduction_bottom_at": "near k = (0, 0, 0.74)", "least_direct_gap_eV": 1.36, "least_direct_gap_at": "near k = (0.11, 0, 0.39)", "band_gap_with_spin_orbit_eV": 1.02, "least_direct_gap_with_spin_orbit_eV": 1.34}, "structure": {"cell": {"a": 5.883, "c": 11.745}, "sites": [["Ti", "8d", 0.2393, 0.25, 0.125], ["Fe", "4a", 0, 0, 0], ["Ni", "4b", 0, 0, 0.5], ["Sb", "8d", 0.7497, 0.25, 0.125]], "relaxed_in": "r²SCAN", "starting_structure": "a calculated one from the Open Quantum Materials Database"}, "ground_state": {"method": "r²SCAN", "program": "dft", "energy_above_hull_meV_per_atom": 0, "band_gap_eV": 0.76, "band_gap_with_spin_orbit_eV": 0.75, "magnetic_order": "none"}, "run_times": {"this_property": ["HSE06 single point with band energies, 2 runs (12 atoms): 19 s (16 k-points, bands at 2 k-points) and 67 s (75 k-points, bands at 6 k-points) on 16 vCPUs (AMD EPYC).", "HSE06+SOC single point with band energies (12 atoms, 16 k-points, bands at 2 k-points): 2.0 min on 16 vCPUs (AMD EPYC).", "Together these used 55 vCPU-minutes."]}}